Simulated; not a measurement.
{"formula": "LiAl(SeO4)2", "space_group": "C2/m", "property": "band gap", "method": {"name": "HSE06, without phonons or spin–orbit coupling, but for the values that name the coupling", "program": "dft", "known_error": "In our tests on crystals other than halides to which it gave 4 to 6 eV, HSE06 missed 14 measured band gaps by 0.4 eV on average, nearly always too narrow, and 28 edges of absorption by as much, either way."}, "notes": ["Coordinates of k are in the reciprocal axes of the conventional cell."], "structure": {"cell": {"a": 8.01, "b": 5.315, "c": 6.523, "beta": 92.52}, "sites": [["Li", "2a", 0, 0, 0], ["Al", "2c", 0, 0, 0.5], ["Se", "4i", 0.3464, 0, 0.2666], ["O", "4i", 0.2287, 0, 0.467], ["O", "4i", 0.2461, 0, 0.049], ["O", "8j", 0.0291, 0.249, 0.7142]], "relaxed_in": "r²SCAN", "starting_structure": "a calculated one, made by putting other elements into a structure from the Materials Project or the Crystallography Open Database and relaxing it with the learned potential PET-OMat"}, "values": {"band_gap_eV": 5.21, "gap_type": "indirect", "valence_top_at": "zone-boundary point k = (1, 0, 0)", "conduction_bottom_at": "Γ", "least_direct_gap_eV": 5.32, "least_direct_gap_at": "Γ", "band_gap_with_spin_orbit_eV": 5.21}, "ground_state": {"method": "r²SCAN", "program": "dft", "energy_above_hull_meV_per_atom": 10, "band_gap_eV": 3.89, "magnetic_order": "none"}, "notes_on_the_results": {"notes": ["Spin–orbit coupling doesn't change the gap in r²SCAN on this structure, and so is taken not to change HSE06's."]}, "run_times": {"this_property": ["HSE06 single point with band energies (12 atoms, 48 k-points, bands at 3 k-points): 12 s on 16 vCPUs (Intel Xeon).", "r²SCAN+SOC single point with band energies (12 atoms, 75 k-points, with a search for the band edges over many further k-points): 11 s on 16 vCPUs (Intel Xeon).", "Together these used 6.1 vCPU-minutes.", "Of these, the runs added for a study of the band edges with spin–orbit coupling (methods run: r²SCAN+SOC) used 2.9 vCPU-minutes.", "A calculation may also rest on runs that weren't added for it."]}}